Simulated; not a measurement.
{"formula": "KMgPaTe3", "space_group": "P2_1/m", "property": "relaxed structure and formation energy", "method": {"name": "r²SCAN+rVV10", "program": "dft", "known_error": "On compounds of Pa to Cm in our tests, with or without rVV10, it missed over 50 measured formation enthalpies by 0.07 to 0.08 eV per atom and 147 volumes by 2.2% on average. Its competing phases and elements may have used any of our builds. Put on one zero, their energies agreed within 0.13 meV per atom in nine of ten, but about one magnetic run in fifty ended in another state."}, "notes": ["A learned potential took the relaxation's first steps, and DFT finished it. No distortion of lower symmetry was looked for, except any that an order of spins or orbitals brings, so the crystal may be unstable against one.", "In our tests the cohesive energies of Th to Cm missed by up to 1 eV per atom.", "A label such as Te1 counts that element's sites, in the structure's order.", "The formation energy is relative to bcc K, hcp Mg, tetragonal Pa and trigonal Te.", "A partly filled 5f shell has several states in r²SCAN, and a calculation can end in one that is up to 0.1 eV per atom above the lowest, with another gap and another ranking of the magnetic orders.", "The moments on protactinium are the spins alone, without the orbital moment, which opposes the spin and is usually as large or larger. The real moments on protactinium, and their order, may be quite different, or they may vanish.", "Protactinium has no stable isotope, so this crystal is radioactive.", "r²SCAN+rVV10 can choose the wrong magnetic order, or give one to a crystal that really has none."], "caution": "Some of these results are doubtful; see the notes after them.", "structure": {"cell": {"a": 9.618, "b": 4.428, "c": 10.421, "beta": 108.53}, "sites": [["K", "2e", 0.1923, 0.25, 0.2395], ["Mg", "2e", 0.0878, 0.25, 0.6106], ["Pa", "2e", 0.6396, 0.25, 0.1162], ["Te", "2e", 0.1208, 0.25, 0.8803], ["Te", "2e", 0.5473, 0.25, 0.8043], ["Te", "2e", 0.782, 0.25, 0.4643]], "relaxed_in": "r²SCAN+rVV10", "before_relaxation": {"source": "a calculated one from the Alexandria database", "space_group": "P2_1/m", "cell": {"a": 9.778, "b": 4.446, "c": 10.693, "beta": 110.34}, "sites": [["K", "2e", 0.1952, 0.25, 0.2383], ["Mg", "2e", 0.0891, 0.25, 0.6111], ["Pa", "2e", 0.6391, 0.25, 0.1164], ["Te", "2e", 0.1254, 0.25, 0.8784], ["Te", "2e", 0.5449, 0.25, 0.8104], ["Te", "2e", 0.781, 0.25, 0.4608]]}}, "values": {"formation_energy_eV_per_atom": -1.068, "cohesive_energy_eV_per_atom": 3.92, "band_gap_eV": 0.29, "gap_is_direct": false, "least_direct_gap_eV": 0.39, "density_g_per_cm3": 5.34, "volume_Å3_per_atom": 35.07, "magnetic_order": "antiferromagnetic", "kind_of_order_is_decided_in_this_method": false, "net_moment_μB_per_formula_unit": 0.0, "dimensions_of_bonding": 3, "is_polar": false, "nearest_neighbours_Å": {"Mg–Te": 2.73, "Pa–Te": 3.09, "K–Te": 3.48}, "neighbours": {"K": "7 Te at 3.48 to 3.74 Å", "Mg": "4 Te (1 at 2.73, 2 at 2.78 and 1 at 2.85 Å) [MgTe₄ tetrahedron, angles 106 to 112°]", "Pa": "6 Te at 3.09 to 3.45 Å and 2 Pa at 3.72 Å [PaTe₆ octahedron, uneven bonds, angles 78 to 106°]", "Te1": "1 Mg at 2.73 Å, 2 Pa at 3.19 Å and 3 K (1 at 3.58 and 2 at 3.62 Å)", "Te2": "3 Pa (1 at 3.09 and 2 at 3.13 Å) and 2 K at 3.48 Å", "Te3": "3 Mg (2 at 2.78 and 1 at 2.85 Å), 1 Pa at 3.45 Å and 2 K at 3.74 Å"}, "shortest_distances_of_other_pairs_Å": {"Mg–Mg": 3.25, "Mg–Pa": 3.89}}, "notes_on_the_results": {"notes": ["Through its 4 Te, Mg shares edges with 2 Mg and 2 Pa, and corners with 2 Mg (Mg–Te–Mg 106°) and 1 Pa. Through its 6 Te, Pa shares edges with 2 Mg and 4 Pa, and a corner with 1 Mg. That count leaves out K.", "No energy above the hull was calculated in this method.", "The magnetic order is undecided, since the lowest states are too close to rank with confidence.", "An order of the f orbitals shifts atoms by up to 0.02 Å, which is averaged out in the structure that is given. Before that averaging, half of Pa has 6 Te at 3.10 to 3.43 Å and half has 6 Te at 3.08 to 3.46 Å.", "Its gap is called direct or indirect in the zone of the magnetic cell, which is twice as large as the crystal's primitive cell and folds its bands. Spin–orbit coupling, which is left out, splits the 5f bands of protactinium, and may change the band gap markedly.", "In r²SCAN+rVV10, a gap as narrow as this crystal's is often half the real one, or less.", "The f electrons can settle in several states here, and a plain start needn't reach the lowest. So after a first relaxation and search of the magnetic orders, the DFT code searched for it, on coarse settings and with no symmetry imposed. The r²SCAN+rVV10 structure and order were then found again, starting from that search's orbitals, which may have less symmetry than the structure that is given. A lower state may still exist, as in a larger cell. Each search of the orbitals was also tried with a negligible U, of 10⁻⁶ eV, which can change where it ends. The crystal isn't compared with competing phases, since their orbitals weren't searched in that way. The ground state wasn't run with spin–orbit coupling, since such a run can't be started from chosen orbitals here."]}, "run_times": {"relaxation_and_ground_state": ["The learned potential PET-MAD, first guess at the structure, which DFT may not use (12 atoms): 15 s on 4 vCPUs (Intel Xeon).", "r²SCAN+rVV10 single point (12 atoms, 24 k-points, spin-polarised): 29 s on 4 vCPUs (Intel Xeon).", "r²SCAN+rVV10 single point, 15 runs (light settings): from 8 s (12 atoms, 80 k-points) to 3.0 min (48 atoms, 20 k-points, spin-polarised) on 16 vCPUs (Intel Xeon), summing to 10 min.", "r²SCAN+rVV10 relaxation, 4 runs (spin-polarised): from 44 s (12 atoms, 100 k-points, 4 steps) to 75 s (24 atoms, 108 k-points, 2 steps) on 16 vCPUs, summing to 4.2 min.", "r²SCAN+rVV10 search for the lowest filling of the orbitals, 2 runs (12 atoms, 8 k-points, spin-polarised, light settings): 28 to 68 s each on 8 vCPUs (Intel Xeon).", "r²SCAN+rVV10 search for the lowest filling of the orbitals, 4 runs (spin-polarised, light settings): from 61 s (12 atoms, 8 k-points) to 3.1 min (24 atoms, 4 k-points) on 4 vCPUs (Intel Xeon), summing to 7.7 min.", "r²SCAN+rVV10 single point (12 atoms, 48 k-points, spin-polarised): 13 min on 8 vCPUs (Intel Xeon).", "r²SCAN+rVV10 single point, 27 runs: from 42 s (12 atoms, 36 k-points, spin-polarised, light settings) to 69 min (24 atoms, 24 k-points, spin-polarised, light settings) on 4 vCPUs, summing to 7.1 h.", "r²SCAN+rVV10 single point, 6 runs (spin-polarised, light settings): from 4.8 min (24 atoms, 24 k-points) to 12 min (48 atoms, 12 k-points) on 16 vCPUs (Intel Xeon), summing to 60 min.", "r²SCAN+rVV10 relaxation (12 atoms, 48 k-points, spin-polarised, 7 steps): 28 min on 4 vCPUs (Intel Xeon).", "r²SCAN+rVV10 relaxation, 3 runs (spin-polarised, 2 steps): from 13 min (12 atoms, 112 k-points) to 32 min (24 atoms, 56 k-points) on 16 vCPUs (Intel Xeon), summing to 60 min.", "r²SCAN+rVV10 single point with band energies, 2 runs (24 atoms, 56 k-points, spin-polarised): 14 min (bands at 74 k-points) and 28 min (bands at 99 k-points) on 16 vCPUs (Intel Xeon).", "Together these used 80 vCPU-hours."]}}